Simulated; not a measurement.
{"formula": "VOSe", "space_group": "P3m1", "property": "one free layer's structure and bands, and the energy to peel it off the crystal", "method": {"name": "r²SCAN+rVV10", "program": "dft", "known_error": "Layers with moments or a Hubbard U are all but untested against measurement, and in our tests of r²SCAN+rVV10 on others its exfoliation energies lay within the wide scatter of measurements for three crystals and 35% under the one measurement for a fourth, and of gapless layers only graphene has been compared, whose work function it put 0.3 eV too low."}, "notes": ["The layer is polar, so its work functions are for its lower face and then its upper one, by the heights in its structure.", "The layer's values leave out spin–orbit coupling.", "The free layer keeps the order of spins that it has within the crystal, and no other was tried.", "Without a Hubbard U, r²SCAN can turn an insulating oxide or halide with moments into a metal, so the real layer may have a gap.", "The shortest contact between the crystal's layers is O–Se.", "The layer was relaxed with about 14 Å of vacuum between its images, keeping its symmetry, and wasn't tested for distortions or unstable vibrations. Its cell is converged to about 0.3% by its stress, with any steps made between relaxations in fixed cells.", "The space group and the ground state are the bulk crystal's, as are the sizes of the errors in the later notes, though their warnings about the method hold for the layer too.", "The remaining notes are on the crystal's structure and ground state.", "Without a U, r²SCAN+rVV10 can turn an insulating oxide or halide with moments into a metal.", "r²SCAN+rVV10 can give a metal moments that are too large, or that the real one lacks, and can choose the wrong order."], "caution": "Some of these results are doubtful; see the notes after them.", "values": {"exfoliation_energy_meV_per_Å2": 21.6, "exfoliation_energy_meV_per_atom": 61, "exfoliation_energy_from_a_better_stacking_meV_per_Å2": 22.6, "layer_band_gap_eV": 0.0, "layer_states_at_fermi_level_per_eV_per_atom": 0.71, "layer_work_function_eV": [5.01, 4.85], "layer_step_in_vacuum_level_eV": 0.17, "layer_magnetic_order": "ferromagnetic", "layer_net_moment_μB_per_formula_unit": 1.16, "layer_thickness_between_outermost_nuclei_Å": 2.48, "layer_strain_when_freed_percent": -0.2, "layer_spacing_in_the_crystal_Å": 5.47, "shortest_contact_between_layers_Å": 3.5}, "structure": {"free_layer": {"layer_group_in_its_standard_setting": "p3m1", "cell": {"a": 3.133, "b": 3.133, "gamma": 120.0}, "columns": ["element", "x", "y", "height_Å", "moment_within_its_sphere_μB"], "atoms": [["V", 0.0, 0.0, 0.534, 1.11], ["O", 0.6667, 0.3333, 1.241, -0.03], ["Se", 0.3333, 0.6667, -1.241, -0.2]], "relaxed_in": "r²SCAN+rVV10"}, "bulk_crystal": {"cell": {"a": 3.14, "c": 5.467}, "sites": [["V", "1a", 0, 0, 0], ["O", "1b", "1/3", "2/3", 0.1269], ["Se", "1c", "2/3", "1/3", 0.6755]], "relaxed_in": "r²SCAN+rVV10", "starting_structure": "a calculated one from the Alexandria database"}}, "ground_state": {"method": "r²SCAN+rVV10", "program": "dft", "energy_above_hull_meV_per_atom": 184, "magnetic_order": "ferromagnetic"}, "notes_on_the_results": {"notes": ["By an estimate from runs of rigid layers, the crystal would gain 0.9 meV/Å² by sliding its layers to another stacking."]}, "run_times": {"this_property": ["r²SCAN+rVV10 single point, 6 runs (3 atoms, spin-polarised): from 13 s (324 k-points, cell with vacuum) to 79 s (3,888 k-points) on 4 vCPUs (AMD EPYC), summing to 3.8 min.", "r²SCAN+rVV10 single point (3 atoms, 3,888 k-points, spin-polarised): 47 s on 16 vCPUs (AMD EPYC).", "r²SCAN+rVV10 relaxation in a fixed cell, 3 runs (3 atoms, 324 k-points, spin-polarised, cell with vacuum, 4 steps): 8 to 9 s each on 16 vCPUs (AMD EPYC), summing to 25 s.", "r²SCAN+rVV10 single point with band energies (3 atoms, 324 k-points, bands at 192 k-points, spin-polarised, cell with vacuum): 17 s on 16 vCPUs (AMD EPYC).", "Together these used 39 vCPU-minutes."]}}